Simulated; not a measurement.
{"formula": "BaSr5Ag6", "space_group": "Cmmm", "property": "optical response and colour of a metal", "method": {"name": "r²SCAN", "program": "dft", "known_error": "In our tests on 21 metals, its reflectance near 633 nm missed the measured one by 4 percentage points in the median, but by 19 to 28 in copper, TiN and AuAl₂, and in an earlier test by 38 in VN."}, "notes": ["The spectrum is that of independent particles, without local fields or spin–orbit coupling. The free electrons' damping isn't calculated, but taken as 0.1 eV. The transitions between bands are smeared by 0.1 eV, and their lifetimes, which would smooth peaks and dips, are left out.", "A reflectance is a flat surface's at normal incidence, and the colour is that of its mirror reflection in daylight. They and ε are means over polarisations. The film is free-standing and has that mean ε, and the sunlight is AM1.5G. The sphere is far smaller than the wavelength, and a value for a range is a mean over photon energy. The dip is the lowest clear local minimum from 390 to 750 nm, and its place is only rough.", "r²SCAN puts the filled d bands of Ag too high, so any transitions from them begin too low, in a true metal by some tenths of an eV.", "The lowest plasmon is taken as the first energy at which ε₁ rises through zero with an ε₂ under 2, or under 5 if that zero is sharp. The strongest peak of energy loss can lie far higher."], "structure": {"cell": {"a": 5.575, "b": 16.707, "c": 7.814}, "sites": [["Ba", "2a", 0, 0, 0], ["Sr", "2d", 0, 0, 0.5], ["Sr", "4i", 0, 0.3326, 0], ["Sr", "4j", 0, 0.3333, 0.5], ["Ag", "4l", 0, 0.5, 0.2607], ["Ag", "8n", 0, 0.1704, 0.256]], "relaxed_in": "r²SCAN", "starting_structure": "a calculated one from the Alexandria database"}, "values": {"unscreened_plasma_energy_of_free_electrons_eV": 4.56, "polarisation_of_plasmon_and_onset": "none, as they are those of the mean ε", "lowest_plasmon_eV": 7.07, "interband_onset_eV": null, "reflectance_percent": {"450 nm": 51, "550 nm": 40, "633 nm": 35, "650 nm": 34}, "permittivity_at_633_nm": {"ε1": 1.4, "ε2": 7.8}, "dip_in_reflectance": {"wavelength_nm": 700, "reflectance_percent": 33}, "interband_ε2": {"0.5 eV": 20, "0.75 eV": 5.7, "1 eV": 3.9, "1.25 eV": 3.4, "1.5 eV": 3.3, "2 eV": 7.9, "3 eV": 6.9, "5 eV": 3.4}, "colour_CIELAB": {"L*": 70, "a*": -2, "b*": -11, "C*": 11}, "sunlight_absorbed_by_an_opaque_piece_percent": 41, "daylight_through_a_10_nm_film_percent": 41, "width_of_hyperbolic_range_eV": 0.0, "absorption_of_a_small_sphere_in_water_um2_per_um3": {"400 to 700 nm": 27, "700 to 1350 nm": 17}, "mean_interband_ε2_from_800_to_2500_nm": 5.5}, "ground_state": {"method": "r²SCAN", "program": "dft", "energy_above_hull_meV_per_atom": 59, "magnetic_order": "none"}, "notes_on_the_results": {"notes": ["The free electrons' plasma energy is 4.56 eV (4.5 along a, 4.5 along b and 4.6 along c). The mean ε₁ first rises through zero at 1.73 eV, but with an ε₂ of 5.8 that is too damped to count as a plasmon. The lowest zero that is sharp, or has little loss, is the plasmon at 7.07 eV. By axis, the lowest plasmons are: 7.13 eV (a zero at 1.74 eV is too damped) along a, 4.23 eV (a zero at 1.74 eV is too damped) along b and 7.02 eV (a zero at 1.71 eV is too damped) along c.", "Up to 8 eV, the mean ε₂ of the transitions between bands has local peaks of 11 at 2.5 eV and 3.5 at 5.1 eV. It is already over 1 at 0.3 eV, the lowest energy that is looked at, so no onset is given. A clear window, in which it stays under 1 just above the plasmon, is looked for only where the plasmon lies under 5 eV.", "At 633 nm, depending on the polarisation, it reflects 34% along a, 34% along b and 36% along c, a contrast of 2 points.", "Between 0.5 and 5 eV, a small sphere of it in water absorbs with its most prominent peak at 3.71 eV, where its cross-section for each volume is 112 μm² per μm³ and ε is −2.4 + 3.0i. The sphere's plasmon needs ε₁ near −3.5 and a small ε₂.", "From 7.02 eV to 7.12 eV, ε₁ is negative for one polarisation and positive for another, and that is the widest of several such stretches. But to count as hyperbolic it has to be larger in size than ε₂ in both, and no such range is 0.05 eV wide. Within that stretch it comes nearest at 7.06 eV, where ε is −0.09 + 1.7i along a, −0.05 + 1.6i along b and 0.10 + 1.7i along c."]}, "run_times": {"this_property": ["r²SCAN single point with independent-particle optics (12 atoms, 162 k-points, 217 bands, k·p interpolation between the k-points): 4.2 min on 4 vCPUs (Intel Xeon)."]}}